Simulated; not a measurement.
{"molecule": "V(SH)4", "what": "The cross section and rate for the ionisation of tetrakis(sulfanyl)vanadium by electrons, with its polarisability, in the gas", "formula": "H4S4V", "ligands": {"SH": "sulfanyl"}, "about": "Each species is calculated as one molecule in vacuum, in its lowest form found. Molecules are chosen to fill series, and some have never been made.", "series": ["The ions of M(SH)4, in the gas", "The ions of VX4, in the gas", "The ions of VCl₄₋ₙ(SH)ₙ, in the gas", "The ions of V(SH)ₙ, in the gas"], "method": {"structure": "The lowest form found of the neutral, a doublet, from starts that the learned potential OrbMol-v2 proposed. It was relaxed in ωB97X-D3(BJ), in PySCF.", "cross_section": "The binary-encounter-Bethe (BEB) model of Kim and Rudd (Phys. Rev. A 50, 3954), a formula with no fitted constant, on the binding and kinetic energies of Hartree–Fock orbitals from PySCF 2.15.1. Those are in def2-TZVP. The level with the largest share (50%) of the orbital that ωB97X-D3(BJ)'s ion lacks is moved to ωB97M-V's vertical ionisation energy, as is any that lies above that, and the others keep Hartree–Fock's energies, which are often too deep. The rates depend strongly on those levels, so they're rougher than the peak. It's the total over all the ions that a collision gives, but leaves out excitation followed by autoionisation. Orbitals of like energies are listed together. Atoms beyond Ne have that basis uncontracted, and SBKJC core potentials, after Huo and Kim (Chem. Phys. Lett. 319, 576). Ionisation from those cores is left out.", "on_G₀W₀'s_levels": "The same sum, on ωB97X-D3(BJ)'s orbitals in that basis, with their binding energies from PySCF's G₀W₀ (density-fitted, by analytic continuation), and with no level moved. Each estimates a band of the photoelectron spectrum, without spin–orbit coupling, though beyond about 20 eV a real band often breaks up into satellites. Levels that DFT puts deeper than 40 eV only keep DFT's energies, and are marked so. A level's make-up is Löwdin's, in the free atoms' orbitals. Each spin has levels of its own, which only roughly stand for the ion's multiplets.", "dipole_and_polarisability": "ωB97M-V without its VV10 term, in PySCF, with all electrons in x2c-TZVPPall and diffuse functions. The polarisability is the electronic part alone, from the dipole in small static fields."}, "checks_against_measurements": ["On 1 measured peak cross section of a transition metal's compound, BEB on Hartree–Fock's levels is off by 0.30 Å² (2.0%), but that is too few to judge. BEB on G₀W₀'s levels is off by 9.7%.", "The rates, and the cross sections away from the peak, aren't checked.", "On 23 measured first photoelectron bands of transition metals' compounds (mostly closed shells), G₀W₀ is off by a mean of 0.25 eV (2.6%) and at most 0.7 eV, which passes the limit of 5% that was set beforehand. Their deeper levels aren't checked.", "On 16 measured polarisabilities (of hydrides, halides, three metallocenes and OsO4), ωB97M-V is off by a mean of 0.31 Å³ (3.6%), which passes the limit of 6% that was set beforehand, as do its trends. It had no case like this one, so this counts as unchecked."], "doubts": ["Some of these results are doubtful; see the notes after them."], "vertical_ionisation_energy_eV": {"ωB97M-V": 8.73, "PBE0-D3(BJ)": 8.56, "r²SCAN-D4": 8.16, "B2GP-PLYP-D3(BJ)": 7.61, "CCSD(T)": 8.21}, "Hartree–Fock_orbitals_[binding_eV,kinetic_eV,electrons]": [[10.1, 20.4, 2], [10.5, 19.4, 2], [11.2, 19.4, 1], [11.6, 20.6, 2], [11.6, 25.1, 1], [12.0, 35.8, 1], [12.2, 28.5, 3], [12.4, 18.8, 1], [12.5, 41.2, 2], [12.9, 18.8, 1], [14.5, 55.3, 1], [15.2, 19.8, 4], [15.5, 21.3, 3], [17.8, 100.7, 1, "moved to the ionisation energy"], [26.1, 13.9, 6], [26.7, 11.6, 2], [56.9, 74.9, 2], [58.5, 75.6, 1], [60.3, 75.6, 1], [61.6, 75.7, 2], [90.7, 41.5, 1], [93.7, 41.5, 1]], "BEB_cross_section_Å²": {"10 eV": 0.0497, "12 eV": 0.785, "15 eV": 3.4, "20 eV": 8.05, "30 eV": 13.7, "50 eV": 17.9, "70 eV": 18.4, "100 eV": 17.5, "200 eV": 13.4, "500 eV": 7.71, "1000 eV": 4.63}, "its_peak": {"eV": 66, "Å²": 18.4}, "BEB_rate_coefficient_for_Maxwellian_electrons_m³_per_s": {"kT = 2 eV": {"value": 5.2e-16, "with_the_methods'_highest_and_lowest_ionisation_energies": [5.2e-16, 5.9e-16]}, "kT = 3 eV": {"value": 4.4e-15, "with_the_methods'_highest_and_lowest_ionisation_energies": [4.4e-15, 4.6e-15]}, "kT = 5 eV": {"value": 2.8e-14, "with_the_methods'_highest_and_lowest_ionisation_energies": [2.8e-14, 2.9e-14]}, "kT = 10 eV": {"value": 1.4e-13, "with_the_methods'_highest_and_lowest_ionisation_energies": [1.4e-13, 1.4e-13]}}, "on_G₀W₀'s_levels": {"G₀W₀_levels_[binding_eV,kinetic_eV,electrons,make-up]": [[9.2, 81.6, 1, "48% V 3d, 43% S 3p"], [9.7, 20.3, 4, "96% S 3p"], [10.6, 36.4, 1, "80% S 3p"], [10.7, 18.6, 1, "93% S 3p"], [10.8, 26.7, 1, "77% S 3p, 21% V 3d"], [10.9, 31.7, 1, "71% S 3p, 27% V 3d"], [11.0, 56.4, 1, "51% S 3p, 46% V 3d"], [11.1, 37.0, 3, "76% S 3p, 21% V 3d"], [11.2, 42.7, 2, "70% S 3p, 26% V 3d"], [11.7, 19.2, 2, "84% S 3p"], [14.2, 20.5, 6, "59% S 3p, 25% H 1s"], [14.4, 21.0, 1, "55% S 3p, 23% H 1s"], [14.4, 31.7, 1, "47% S 3p, 23% V 3d"], [22.2, 14.0, 6, "75% S 3s"], [22.7, 11.8, 2, "67% S 3s"], [49.3, 73.9, 2, "99% V 3p", "DFT's"], [50.9, 74.4, 4, "99% V 3p", "DFT's"], [78.1, 40.9, 2, "97% V 3s", "DFT's"]], "BEB_cross_section_Å²": {"10 eV": 0.133, "12 eV": 1.53, "15 eV": 4.73, "20 eV": 9.79, "30 eV": 16.1, "50 eV": 20.4, "70 eV": 20.8, "100 eV": 19.6, "200 eV": 15.0, "500 eV": 8.54, "1000 eV": 5.12}, "its_peak": {"eV": 64, "Å²": 20.8}, "BEB_rate_coefficient_for_Maxwellian_electrons_m³_per_s": {"kT = 2 eV": 7.8e-16, "kT = 3 eV": 6e-15, "kT = 5 eV": 3.6e-14, "kT = 10 eV": 1.7e-13}, "agreement": "Its first level, at 9.24 eV, is 6% above ωB97M-V's vertical ionisation energy. Its peak is 13% above that on Hartree–Fock's levels, and its rate at kT = 3 eV is 37% above theirs."}, "in_ωB97M-V": {"dipole_moment_D": 0.01, "mean_polarisability_Å³": 19.5}, "atoms_in_ωB97X-D3(BJ)_Å": "V 0.000 0.000 0.000; S -1.786 0.934 0.881; H -2.592 0.629 -0.151; S 1.738 0.564 1.224; H 1.440 1.874 1.244; S -0.132 -2.195 -0.029; H -0.007 -2.333 1.302; S 0.181 0.699 -2.077; H 1.152 -0.171 -2.404", "notes_on_the_results": {"doubts": ["ωB97M-V is 0.53 eV from CCSD(T) for the vertical ionisation energy, so the main value is unsure.", "CCSD(T) is unsure, since its triples move it by 0.76 eV for the vertical ionisation energy."]}, "run_times": ["ωB97X-D3(BJ) relaxations of a neutral species, with its vibrations, and its single points in four functionals and with spin–orbit coupling, and its ions at that structure, its Hartree–Fock orbitals and its dipole in small fields, in PySCF (9 atoms): 1,039 s on 8 vCPUs (AMD EPYC).", "ωB97X-D3(BJ) single points of a neutral and its cation, with the neutral's Hartree–Fock orbitals and G0W0 levels, in PySCF (9 atoms): 199 s on 4 vCPUs (AMD EPYC)."]}